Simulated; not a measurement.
{"formula": "Ba4AsSBr2", "space_group": "P2/m", "property": "Bader charges", "method": {"name": "r²SCAN+rVV10, with Bader's analysis of the density", "program": "our DFT code", "known_error": "In our tests on over 100 crystals, our DFT code's and VASP's mean charges of an element differed by 0.01 e in the median, and by about 0.3 e at most, in perchlorates, where our DFT code's match a calculation with all the electrons."}, "notes": ["A Bader charge is not an oxidation state: in a salt it's usually smaller, and in an alloy it also counts how the atoms share the space.", "Our own script averages the atoms' charges, and gives any maximum of the density on a bond between two like atoms of a non-metal or metalloid to those atoms.", "Electrons between the atoms, as in an electride, count as an atom's unless the density has a maximum there."], "values": {"mean_charges_e": {"Ba": 1.32, "As": -1.91, "S": -1.54, "Br": -0.91}, "mean_basin_volumes_Å3": {"Ba": 29.9, "As": 45.0, "S": 37.7, "Br": 41.4}}, "structure": {"cell": {"a": 8, "b": 4.651, "c": 8.117, "beta": 109.39}, "sites": [["Ba", "2m", 0.2598, 0, 0.7771], ["Ba", "2n", 0.2432, 0.5, 0.2255], ["As", "1a", 0, 0, 0], ["S", "1e", 0.5, 0.5, 0], ["Br", "1f", 0, 0.5, 0.5], ["Br", "1g", 0.5, 0, 0.5]], "relaxed_in": "r²SCAN+rVV10", "starting_structure": "a calculated one from the Alexandria database"}, "ground_state": {"method": "r²SCAN+rVV10", "program": "our DFT code", "energy_above_hull_meV_per_atom": 0, "magnetic_order": "none"}, "run_times": {"this_property": ["Our DFT code, r²SCAN+rVV10 single point with Bader charges (8 atoms, 324 k-points): 8 s on 16 vCPUs (AMD EPYC)."]}}